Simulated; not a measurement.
{"material": "amorphous SiO₂/largely crystalline HfO₂ with an oxide layer of 75% Sn and 25% Ag", "family": "dipole layers between amorphous silica and largely crystalline hafnia", "design": {"dopant": "Sn", "codopant": "Ag", "share": 25}, "added_cations_1e14_per_cm2": {"Ag": 1.81, "Sn": 5.44}, "method": "Learned potentials made this structure. NEP89 quenched the two films, and PET-MAD relaxed them, and then, with every mass set to 25 u, melted the middle of the stack at 5000 K, held it at 3200 K for 4.5 ps, cooled it to 1400 K in 9 ps and then to 100 K, and relaxed it. r²SCAN at 500 eV (PAW, Γ point, dipole correction) then relaxed it for up to 12 steps, towards 0.12 eV/Å. Atoms tagged 0 stayed where the potentials put them, and those tagged 2 moved as one body. The undoped stacks' and crystalline oxides' values were calculated beforehand in the DFT code, with the same PAW files. A threshold shift is the vacuum step of a blank, which is the same stack with a layer of HfO₂, less this stack's.", "check_against_measurements": "This method missed its check: for six elements, differences between mean shifts were 0.32 V off, where 0.25 was allowed and predicting no change gives 0.44. That supports a large change's direction, and not its size. The other quantities are unchecked. No measured shift was compared for Ag. No measured shift was compared for Sn.", "limits": "There is no silicon channel, gate metal or fixed charge, and the layer was put at the interface by hand. The potentials have no explicit long-range electrostatics. PET-MAD's energies favour large dipoles more than r²SCAN's do, so it probably exaggerates differences between layers. The slab's free faces can set its gap. The melt's height is fixed by an assumed volume for each oxide, which the added thickness mostly repeats.", "note": "This is one small glass. Its step scatters from glass to glass by 0.6 to 1.2 V, depending on the layer, so only the mean of many is a prediction. A state's shares are as the DFT code divides it among the atoms, and another division would give other shares.", "zero_of_the_shifts": "The blank only adds HfO₂ to HfO₂, which should shift nothing, yet its vacuum step lies 0.26 ± 0.05 V from that of the stack with no layer, for an unknown cause. So the zero of these shifts is unsure by about that much, and those from the blank were mostly more negative than the measured ones. This layer's mean shift is negative from the blank and positive from the stack with no layer, so the calculation doesn't show which way it moves a threshold.", "threshold_shift_of_all_cells_V": {"mean": -0.268, "standard_error": 0.071, "cells": 116, "mean_from_the_stack_with_no_layer": 0.018}, "r2SCAN": {"vacuum_step_hafnia_less_silica_eV": -1.108, "slab_gap_eV": 2.165, "highest_filled_state_shares": {"Si": 0.0, "O": 0.43, "Hf": 0.02, "Sn": 0.01, "Ag": 0.54}, "lowest_empty_state_shares": {"Si": 0.03, "O": 0.56, "Hf": 0.02, "Sn": 0.34, "Ag": 0.05}, "threshold_shift_V": -0.288, "largest_force_left_eV_per_angstrom": 0.098, "dopants": {"Ag": {"effective_coordination_number": 3.65, "oxygen_bond_angstrom": 2.398, "share_of_its_oxygens_on_Si": 0.56, "share_of_its_oxygens_on_Hf": 0.33}, "Sn": {"effective_coordination_number": 4.91, "oxygen_bond_angstrom": 2.023, "share_of_its_oxygens_on_Si": 0.33, "share_of_its_oxygens_on_Hf": 0.52}}, "Si_O_Si_bridges": 42, "oxygens_on_one_Si": 12, "O_O_bonds": 0}, "structure_from_the_learned_potentials": {"cell_angstrom": [10.5, 10.5, 29.0], "elements": "Si O O Si O O O O O O O O O O Si O O O O Si O Si O Si O O O Si O O Si O Si Si O O O O O Si O O Si Si Si Si Si O O O O O O Si Si O O O Si Si Si Si O O O O O O Si Si O O O O Hf O O Hf Hf O O Hf O O O O O Hf Hf O O Hf Hf O O Hf O O O O O Hf O O O Hf Hf Hf O O Hf O O O Hf O O O O O O O O Hf O Hf Hf Hf Hf O O O O O O O O Hf Hf Hf Hf O O O O O Sn O O O O O Sn O O Sn Sn Sn O O O O Sn Ag Ag", "tags": "100111110011010010000000101011011001100100010100000110010011110011111001221221222221111112221121211121212221121212221122112211212111221212221111111111111111111111111", "positions_angstrom": [[5.292, 5.35, 9.985], [6.033, 1.217, 6.39], [3.886, 8.082, 8.706], [3.653, 3.157, 11.176], [9.509, 9.682, 12.111], [0.597, 1.991, 14.073], [10.362, 0.195, 9.722], [6.49, 4.645, 10.837], [4.447, 2.524, 8.116], [1.002, 2.716, 5.353], [1.544, 10.368, 11.851], [5.113, 2.678, 11.781], [8.086, 0.843, 8.075], [1.353, 7.774, 9.789], [3.244, 1.565, 8.646], [6.092, 9.52, 7.922], [10.108, 1.711, 11.664], [9.304, 9.105, 8.124], [6.905, 5.936, 6.118], [1.547, 9.244, 5.956], [5.449, 5.414, 8.368], [9.769, 4.477, 8.585], [0.288, 3.91, 7.485], [2.596, 6.413, 6.08], [7.041, 8.312, 12.023], [10.462, 9.365, 5.677], [7.895, 9.903, 10.187], [6.982, 0.121, 7.092], [2.929, 8.934, 14.588], [3.919, 4.548, 10.363], [2.14, 1.703, 5.968], [7.852, 2.766, 11.845], [4.349, 8.056, 14.416], [4.805, 9.402, 8.893], [7.857, 9.764, 6.024], [9.198, 3.304, 9.573], [0.503, 6.886, 12.096], [8.753, 5.523, 7.895], [1.642, 5.239, 5.482], [0.036, 0.21, 11.335], [5.622, 3.816, 6.217], [9.032, 7.354, 6.061], [8.516, 5.862, 6.331], [8.392, 8.797, 11.273], [4.952, 2.414, 6.565], [9.928, 9.549, 19.031], [9.152, 8.893, 6.489], [4.192, 6.049, 6.06], [2.104, 0.169, 5.416], [2.278, 7.878, 5.374], [9.487, 4.816, 5.47], [4.529, 7.972, 12.795], [9.166, 7.608, 10.505], [5.515, 5.344, 6.733], [2.284, 7.912, 8.457], [5.151, 9.39, 10.499], [2.138, 6.531, 7.634], [2.01, 1.713, 7.604], [8.93, 10.348, 9.033], [0.153, 6.884, 10.51], [9.313, 3.048, 11.189], [6.468, 3.592, 12.099], [3.814, 0.082, 8.484], [1.738, 9.137, 7.56], [0.048, 5.52, 9.629], [7.921, 10.327, 15.901], [5.301, 6.839, 10.583], [2.988, 2.042, 10.168], [5.496, 8.136, 11.494], [0.465, 4.179, 5.895], [3.65, 2.209, 5.618], [3.962, 6.693, 15.308], [7.404, 10.117, 23.581], [2.156, 3.106, 23.598], [7.251, 4.646, 19.445], [2.157, 10.111, 23.586], [4.6, 6.603, 23.647], [9.972, 6.791, 18.03], [6.029, 3.106, 22.107], [9.844, 3.11, 23.644], [7.404, 3.113, 23.574], [0.784, 10.111, 22.114], [9.846, 6.613, 23.638], [1.521, 5.541, 14.109], [1.269, 6.804, 19.811], [7.789, 2.741, 15.779], [3.446, 2.709, 19.241], [2.64, 4.841, 19.376], [10.058, 3.743, 18.273], [2.156, 6.613, 23.597], [4.6, 3.101, 23.642], [0.786, 3.112, 22.123], [5.313, 6.405, 17.038], [6.044, 1.291, 17.748], [10.169, 4.861, 21.829], [5.171, 1.31, 19.446], [2.193, 8.359, 21.635], [2.879, 8.021, 17.648], [6.144, 10.056, 20.002], [5.998, 3.113, 20.033], [7.441, 8.36, 21.63], [7.842, 4.674, 15.435], [10.167, 8.362, 21.823], [9.315, 5.022, 14.154], [2.196, 4.863, 21.642], [8.699, 8.361, 23.212], [3.448, 1.354, 23.22], [7.16, 8.39, 19.316], [9.184, 5.394, 19.303], [7.442, 4.869, 21.625], [2.059, 1.255, 19.412], [4.599, 10.103, 23.645], [0.806, 7.161, 15.949], [9.846, 10.111, 23.637], [8.696, 1.361, 23.209], [7.439, 1.362, 21.623], [0.633, 10.208, 19.935], [3.836, 6.4, 19.838], [10.168, 1.364, 21.825], [4.913, 1.354, 21.823], [6.569, 6.58, 19.963], [2.039, 0.554, 17.456], [4.918, 4.857, 21.832], [3.448, 8.353, 23.22], [6.536, 4.938, 17.594], [2.243, 5.569, 16.122], [8.696, 4.861, 23.212], [2.905, 8.062, 19.662], [6.03, 10.107, 22.112], [8.297, 2.97, 18.681], [3.501, 10.402, 19.645], [5.756, 8.086, 17.897], [2.192, 1.366, 21.635], [4.916, 8.355, 21.829], [6.725, 6.43, 15.51], [7.406, 6.612, 23.591], [8.263, 7.706, 17.39], [0.787, 6.612, 22.12], [6.035, 6.607, 22.117], [3.451, 4.854, 23.225], [7.939, 1.356, 17.229], [1.179, 5.166, 17.914], [10.271, 2.107, 17.107], [8.966, 8.067, 14.297], [0.929, 3.157, 19.782], [3.149, 1.287, 14.847], [1.4, 1.784, 15.976], [9.248, 8.161, 19.571], [6.428, 4.079, 13.646], [10.225, 4.174, 11.87], [3.686, 5.197, 17.538], [2.666, 3.295, 12.431], [2.096, 0.137, 13.683], [9.364, 5.115, 16.806], [5.613, 8.809, 15.045], [7.517, 8.393, 15.622], [0.981, 3.8, 13.332], [1.723, 9.056, 16.467], [0.791, 10.28, 15.196], [0.224, 8.852, 17.787], [8.691, 10.484, 18.667], [2.014, 3.653, 15.733], [10.338, 6.722, 13.98], [8.878, 1.019, 14.191], [4.799, 2.733, 14.507]]}, "structure_after_r2SCAN": {"cell_angstrom": [10.5, 10.5, 29.0], "elements": "Si O O Si O O O O O O O O O O Si O O O O Si O Si O Si O O O Si O O Si O Si Si O O O O O Si O O Si Si Si Si Si O O O O O O Si Si O O O Si Si Si Si O O O O O O Si Si O O O O Hf O O Hf Hf O O Hf O O O O O Hf Hf O O Hf Hf O O Hf O O O O O Hf O O O Hf Hf Hf O O Hf O O O Hf O O O O O O O O Hf O Hf Hf Hf Hf O O O O O O O O Hf Hf Hf Hf O O O O O Sn O O O O O Sn O O Sn Sn Sn O O O O Sn Ag Ag", "tags": "100111110011010010000000101011011001100100010100000110010011110011111001221221222221111112221121211121212221121212221122112211212111221212221111111111111111111111111", "positions_angstrom": [[5.335, 5.378, 9.975], [6.033, 1.217, 6.39], [3.886, 8.082, 8.706], [3.699, 3.189, 11.17], [9.699, 9.548, 12.014], [0.692, 2.03, 13.94], [10.433, 0.232, 9.63], [6.551, 4.673, 10.792], [4.447, 2.524, 8.116], [1.002, 2.716, 5.353], [1.651, 10.426, 11.713], [5.175, 2.714, 11.757], [8.086, 0.843, 8.075], [1.344, 7.798, 9.77], [3.244, 1.565, 8.646], [6.092, 9.52, 7.922], [10.008, 1.592, 11.648], [9.304, 9.105, 8.124], [6.905, 5.936, 6.118], [1.547, 9.244, 5.956], [5.449, 5.414, 8.368], [9.769, 4.477, 8.585], [0.288, 3.91, 7.485], [2.596, 6.413, 6.08], [7.116, 8.329, 11.997], [10.462, 9.365, 5.677], [7.991, 9.927, 10.21], [6.982, 0.121, 7.092], [3.071, 9.016, 14.478], [3.966, 4.593, 10.382], [2.14, 1.703, 5.968], [7.906, 2.811, 11.846], [4.478, 8.124, 14.318], [4.805, 9.402, 8.893], [7.857, 9.764, 6.024], [9.199, 3.282, 9.542], [0.546, 6.847, 12.016], [8.753, 5.523, 7.895], [1.642, 5.239, 5.482], [0.11, 0.172, 11.242], [5.622, 3.816, 6.217], [9.032, 7.354, 6.061], [8.516, 5.862, 6.331], [8.479, 8.76, 11.237], [4.952, 2.414, 6.565], [10.068, 9.595, 18.836], [9.152, 8.893, 6.489], [4.192, 6.049, 6.06], [2.104, 0.169, 5.416], [2.278, 7.878, 5.374], [9.487, 4.816, 5.47], [4.598, 7.978, 12.707], [9.155, 7.535, 10.439], [5.515, 5.344, 6.733], [2.284, 7.912, 8.457], [5.197, 9.426, 10.482], [2.138, 6.531, 7.634], [2.01, 1.713, 7.604], [8.972, 10.373, 9.012], [0.165, 6.866, 10.452], [9.363, 3.003, 11.151], [6.524, 3.636, 12.054], [3.814, 0.082, 8.484], [1.738, 9.137, 7.56], [0.09, 5.506, 9.581], [8.093, 10.365, 15.704], [5.403, 6.881, 10.512], [3.023, 2.069, 10.168], [5.586, 8.161, 11.44], [0.465, 4.179, 5.895], [3.65, 2.209, 5.618], [4.116, 6.765, 15.201], [7.578, 10.147, 23.36], [2.33, 3.136, 23.377], [7.433, 4.673, 19.24], [2.33, 10.141, 23.365], [4.773, 6.633, 23.426], [10.139, 6.842, 17.847], [6.202, 3.136, 21.886], [10.017, 3.14, 23.423], [7.577, 3.144, 23.354], [0.957, 10.142, 21.894], [10.019, 6.643, 23.417], [1.712, 5.643, 13.97], [1.442, 6.849, 19.613], [7.954, 2.798, 15.598], [3.613, 2.716, 19.025], [2.797, 4.892, 19.193], [10.228, 3.792, 18.076], [2.33, 6.643, 23.376], [4.773, 3.131, 23.421], [0.959, 3.143, 21.902], [5.472, 6.426, 16.901], [6.221, 1.337, 17.537], [10.342, 4.891, 21.608], [5.341, 1.35, 19.226], [2.366, 8.389, 21.414], [2.992, 8.02, 17.452], [6.296, 10.092, 19.785], [6.167, 3.145, 19.812], [7.614, 8.391, 21.409], [7.981, 4.72, 15.285], [10.341, 8.392, 21.602], [9.567, 4.958, 14.027], [2.369, 4.894, 21.421], [8.872, 8.392, 22.991], [3.622, 1.384, 22.999], [7.32, 8.432, 19.108], [9.358, 5.423, 19.103], [7.616, 4.899, 21.405], [2.223, 1.287, 19.213], [4.773, 10.134, 23.424], [0.928, 7.217, 15.811], [10.019, 10.142, 23.417], [8.869, 1.391, 22.988], [7.613, 1.392, 21.402], [0.776, 10.253, 19.724], [4.009, 6.445, 19.617], [10.341, 1.394, 21.604], [5.086, 1.384, 21.602], [6.724, 6.603, 19.722], [2.182, 0.582, 17.257], [5.091, 4.888, 21.611], [3.622, 8.383, 22.999], [6.729, 4.945, 17.368], [2.394, 5.642, 15.973], [8.869, 4.891, 22.991], [3.088, 8.121, 19.454], [6.204, 10.137, 21.891], [8.471, 3.013, 18.484], [3.636, 10.404, 19.429], [5.885, 8.145, 17.705], [2.366, 1.396, 21.414], [5.09, 8.385, 21.608], [6.843, 6.482, 15.35], [7.579, 6.642, 23.37], [8.397, 7.76, 17.228], [0.96, 6.642, 21.899], [6.208, 6.638, 21.896], [3.625, 4.884, 23.004], [8.119, 1.39, 17.031], [1.336, 5.227, 17.739], [10.395, 2.116, 16.947], [9.031, 8.006, 14.147], [1.104, 3.198, 19.57], [3.265, 1.344, 14.7], [1.506, 1.822, 15.803], [9.412, 8.201, 19.382], [6.517, 4.178, 13.584], [10.394, 4.07, 11.727], [3.846, 5.191, 17.351], [2.733, 3.333, 12.43], [2.221, 0.207, 13.527], [9.528, 5.179, 16.614], [5.754, 8.901, 14.878], [7.625, 8.437, 15.476], [1.036, 3.888, 13.312], [1.866, 9.13, 16.3], [0.905, 10.305, 15.008], [0.348, 8.919, 17.579], [8.816, 10.514, 18.482], [2.05, 3.722, 15.566], [10.48, 6.753, 13.906], [8.91, 1.122, 13.944], [4.9, 2.827, 14.479]]}, "run_times": ["melt and quench of 2 cells with the learned potential PET-MAD, 64 runs (165 atoms): 2,189 to 5,012 s each on 4 vCPUs (AMD EPYC, Intel Xeon).", "r²SCAN relaxation, 127 runs (165 atoms): 136 to 1,533 s each on 16 vCPUs (AMD EPYC, Intel Xeon).", "HSE06 single point, 4 runs (165 atoms): 758 to 1,166 s each on 16 vCPUs (Intel Xeon)."]}